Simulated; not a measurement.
{"material": "amorphous Sb₁₇Sn₅Se₇₈", "nominal_atomic_percent": {"Sb": 17.0, "Se": 78.0, "Sn": 5.0}, "how_its_cells_were_made": "A learned potential (a NEP) cooled 6 melts of about 100 atoms (starting temperature 1200 K) at 0.7 K/ps, under 0.3 GPa, and another, PET-MAD, annealed them. VASP, in r²SCAN+rVV10 without spin, then relaxed each glass's atoms and volume at 0 K. The melts were cooled under a load, which was chosen to bring six trial glasses near their measured densities. So fast a quench leaves more disorder than a real glass has, and the composition may really crystallise or unmix.", "cell": "Number 3 of 6. One cell's values scatter about the glass's.", "atoms_in_the_cell": {"Sb": 18, "Se": 80, "Sn": 5}, "structure": {"method": "A learned potential's quench, last relaxed in r²SCAN+rVV10 by our DFT code.", "cubic_cell_side_angstrom": 14.623, "positions_angstrom": {"Sb": [[0.57, 12.61, 10.26], [0.88, 1.69, 13.03], [8.04, 9.71, 5.48], [6.31, 1.97, 4.3], [12.48, 0.92, 0.09], [8.73, 6.34, 9.03], [4.65, 5.91, 8.59], [8.32, 0.89, 14.24], [4.49, 9.36, 7.19], [8.19, 13.58, 6.55], [3.21, 9.67, 12.79], [14.49, 12.63, 4.39], [4.96, 11.95, 9.93], [12.78, 5.98, 2.94], [10.72, 0.78, 10.79], [7.31, 10.66, 13.16], [11.12, 14.11, 3.85], [8.71, 10.69, 9.06]], "Se": [[12.37, 7.71, 9.75], [9.31, 8.29, 3.59], [13.92, 5.92, 9.73], [5.28, 2.75, 2.02], [0.52, 1.28, 4.73], [8.06, 0.97, 11.11], [2.93, 0.77, 14.41], [8.74, 5.11, 12.52], [10.55, 10.2, 10.94], [12.44, 7.07, 5.31], [7.32, 3.86, 1.51], [6.45, 11.75, 7.15], [11.3, 3.84, 3.43], [9.26, 11.72, 0.04], [12.07, 10.28, 2.67], [6.32, 13.97, 0.01], [4.19, 5.56, 1.65], [11.35, 2.35, 12.75], [2.6, 8.81, 2.81], [2.26, 0.24, 10.68], [2.48, 0.77, 3.49], [10.98, 7.02, 1.37], [2.84, 11.15, 2.99], [6.38, 10.81, 2.24], [14.06, 14.14, 13.13], [2.14, 5.42, 2.71], [14.05, 9.1, 3.06], [3.42, 12.16, 12.08], [13.24, 12.25, 2.08], [7.41, 7.6, 2.42], [10.05, 13.58, 13.54], [2.61, 7.46, 7.59], [1.89, 14.25, 1.52], [8.9, 8.89, 12.07], [4.18, 2.73, 5.72], [11.02, 2.6, 8.92], [5.12, 0.45, 8.67], [0.77, 1.54, 9.4], [5.18, 2.84, 12.81], [13.94, 10.17, 13.23], [3.23, 0.25, 7.2], [12.91, 11.35, 9.13], [4.51, 7.78, 0.61], [4.36, 8.19, 4.29], [13.5, 9.27, 8.31], [14.32, 2.63, 0.57], [7.06, 4.24, 8.94], [1.75, 5.27, 13.34], [5.28, 9.39, 9.77], [1.06, 4.63, 6.44], [1.28, 10.36, 14.47], [2.2, 11.36, 8.42], [4.38, 11.5, 1.23], [5.1, 4.9, 6.01], [13.39, 7.9, 13.51], [11.76, 5.25, 0.02], [1.79, 8.82, 10.79], [0.12, 10.11, 5.09], [9.79, 13.02, 8.52], [11.68, 1.06, 7.23], [11.78, 5.25, 6.64], [9.34, 12.17, 3.88], [10.34, 5.17, 10.8], [5.66, 14.09, 4.21], [8.88, 0.8, 2.24], [9.95, 1.23, 5.6], [6.48, 7.73, 6.64], [5.25, 6.82, 11.66], [6.23, 6.95, 13.87], [3.01, 4.13, 9.5], [9.46, 5.26, 6.74], [2.84, 12.67, 6.55], [7.32, 12.35, 11.21], [10.67, 3.47, 1.17], [7.01, 1.12, 7.48], [14.49, 3.55, 4.75], [14.14, 14.31, 8.6], [12.37, 12.87, 5.82], [7.71, 5.35, 3.23], [10.01, 9.43, 7.04]], "Sn": [[7.26, 3.37, 11.38], [2.86, 6.15, 5.19], [3.76, 4.75, 11.88], [0.44, 6.91, 11.81], [7.35, 13.28, 2.36]]}}, "density": {"method": "The volume that VASP's r²SCAN+rVV10 gave after the learned potential's quench.", "known_error": "It was about 4% under the measured density in 32 chalcogenide glasses and films.", "g_per_cm3": 4.83}, "thermal_conductivity": {"method": "Calculated by the harmonic theory of Allen and Feldman, in r²SCAN+rVV10 without spin, by our plane-wave PAW DFT code. That relaxed the cell's atoms again at its volume, to 0.003 eV/Å, and found its force constants by perturbation theory, at 300 eV and Γ. They were interpolated to 4×4×4 wavevectors. The long-ranged forces of the Born charges are left out in this cell, where the filled and empty levels at that k-point, which may be a defect's, lie within 0.5 eV, and the levels there are smeared by 0.05 eV. A mode's diffusivity sums its couplings to the others by the heat flux, and we gave that sum's delta function a Gaussian's standard deviation of 0.32 meV, which is four spacings of the lower half of the modes. The modes have Bose–Einstein statistics, and the structure is frozen at every temperature. Anharmonicity, the long free paths of sound waves, any electrons' heat and a film's interfaces are left out.", "known_error": "It usually reads low, and it failed its check on changes. For about 35 chalcogenide glasses and films at room temperature, it gave a median of about 0.75 of the measured value, and 0.6 to 1.15 for eight in ten. Most bulk selenides read about 0.7, as did Ge₂Sb₂Te₅, the best-measured film, while one laboratory's films and two Te-rich glasses mostly read high. It followed the changes among bulk Ge–Ga–Se glasses, but among like tellurides it did worse than assuming none. Other temperatures are unchecked, and many such glasses soften or crystallise below 600 K.", "at_300_k_w_per_m_k": 0.135, "along_x_y_and_z_at_300_k_w_per_m_k": [0.133, 0.139, 0.135], "by_temperature_w_per_m_k": {"100 K": 0.126, "150 K": 0.131, "200 K": 0.134, "250 K": 0.135, "300 K": 0.135, "400 K": 0.136, "500 K": 0.136, "600 K": 0.136}}, "run_times": ["r²SCAN+rVV10 relaxation, perturbation theory and Allen–Feldman sums in our DFT code (103 atoms): 1,056 s on 16 vCPUs (AMD EPYC)."]}